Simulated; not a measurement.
{"material": "amorphous SiO₂/largely crystalline HfO₂ with an oxide layer of Tc, at 10.9×10¹⁴ cations/cm²", "family": "thinner and thicker dipole layers between amorphous silica and largely crystalline hafnia", "design": {"dopant": "Tc", "codopant": null, "share": 50, "cations": 12}, "added_cations_1e14_per_cm2": {"Tc": 10.88}, "method": "Learned potentials made this structure. NEP89 quenched the two films, and PET-MAD relaxed them, and then, with every mass set to 25 u, melted the middle of the stack at 5000 K, held it at 3200 K for 4.5 ps, cooled it to 1400 K in 9 ps and then to 100 K, and relaxed it. r²SCAN at 500 eV (PAW, Γ point, dipole correction) then relaxed it for up to 12 steps, towards 0.12 eV/Å. Atoms tagged 0 stayed where the potentials put them, and those tagged 2 moved as one body. The undoped stacks' and crystalline oxides' values were calculated beforehand in the DFT code, with the same PAW files. A threshold shift is the vacuum step of a blank, which is the same stack with a layer of HfO₂, less this stack's. In trials with Tc alone, at eight cations a cell, no chain of bonds joined the silica to the hafnia in 8 of 11 cells. The shift of such a cell is that of two separate faces with the oxide between them, and not of a bonded gate stack. The blank's layer has as many cations as this one. What HSE06 adds to the blank is taken from a blank with eight. No cell was tested for whether bonds still join the silica to the hafnia.", "check_against_measurements": "At this dose the method failed its check. With La, Al and Y, mean shifts from the blank were 0.37 V off, where predicting no shift gives 0.29, though the three came out in the measured order. From the stack with no layer, which wasn't the check's zero, they were 0.20 V off. The measured values were interpolated or scaled from other doses, and the other elements and quantities are unchecked at this one. No measured shift was compared for Tc.", "limits": "There is no silicon channel, gate metal or fixed charge, and the layer was put at the interface by hand. The potentials have no explicit long-range electrostatics. PET-MAD's energies favour large dipoles more than r²SCAN's do, so it probably exaggerates differences between layers. The slab's free faces can set its gap. The melt's height is fixed by an assumed volume for each oxide, which the added thickness mostly repeats.", "note": "This is one small glass. Its step scatters from glass to glass by 0.6 to 1.2 V, depending on the layer, so only the mean of many is a prediction. A state's shares are as the DFT code divides it among the atoms, and another division would give other shares.", "zero_of_the_shifts": "The blank only adds HfO₂ to HfO₂, which should shift nothing, yet its vacuum step lies 0.41 ± 0.05 V from that of the stack with no layer, for an unknown cause. So the zero of these shifts is unsure by about that much, and those from the blank were mostly more negative than the measured ones.", "left_out_of_the_mean_because": "the gap was under 0.2 eV", "r2SCAN": {"vacuum_step_hafnia_less_silica_eV": 0.633, "slab_gap_eV": 0.041, "highest_filled_state_shares": {"Si": 0.0, "O": 0.96, "Hf": 0.04, "Tc": 0.0}, "lowest_empty_state_shares": {"Si": 0.01, "O": 0.48, "Hf": 0.0, "Tc": 0.51}, "threshold_shift_V": -2.086, "largest_force_left_eV_per_angstrom": 1.3, "dopants": {"Tc": {"effective_coordination_number": 3.8, "oxygen_bond_angstrom": 1.719, "share_of_its_oxygens_on_Si": 0.09, "share_of_its_oxygens_on_Hf": 0.17}}, "Si_O_Si_bridges": 46, "oxygens_on_one_Si": 4, "O_O_bonds": 0}, "structure_from_the_learned_potentials": {"cell_angstrom": [10.5, 10.5, 35.0], "elements": "Si O Si O O O O O O Si O O Si O O O Si O O O Si O O O Si O O O O O Si O Si Si Si Si Si Si O O O O O Si Si O O O Si O O Si O Si Si O O Si O Si O O O O Si O O O O O Si O O O O Hf O O O O Hf O O Hf O Hf Hf O O O O O Hf O Hf O Hf O Hf Hf Hf O Hf O Hf O Hf O Hf O O Hf O O Hf O Hf O O O O O O Hf Hf Hf Hf O O O O Hf O O O O O O O O O Hf O O O O O O O O Tc Tc Tc O O O O Tc O O O O O O O O Tc O Tc Tc O O O O O O O Tc O O O O O O O O O Tc O O Tc O O O O Tc Tc O", "tags": "110101100111101110000000111110101111000111001001001010011001101110010001122221121222121211112112111212122211222112112211121112211222222211112212111111111111111111111111111111111111111111111111111111", "positions_angstrom": [[8.509, 2.94, 11.379], [7.967, 2.255, 12.748], [9.562, 9.841, 6.346], [10.138, 7.907, 11.661], [8.583, 8.67, 5.738], [10.093, 3.048, 11.493], [1.988, 1.681, 11.781], [3.155, 3.699, 7.901], [9.185, 4.072, 5.641], [4.022, 6.568, 10.684], [2.96, 10.344, 9.994], [0.503, 10.285, 10.971], [7.754, 8.401, 9.503], [2.905, 9.26, 7.633], [4.05, 7.903, 9.704], [5.781, 3.502, 9.664], [2.849, 8.915, 9.205], [1.441, 1.63, 7.336], [7.373, 2.01, 5.82], [2.531, 6.176, 7.351], [7.741, 3.559, 6.272], [5.068, 5.57, 7.63], [2.299, 7.861, 5.41], [6.284, 1.317, 8.092], [2.05, 0.148, 11.313], [1.368, 3.013, 9.643], [9.269, 9.016, 9.455], [5.395, 5.771, 11.133], [6.08, 0.555, 12.212], [8.574, 0.166, 7.362], [6.39, 9.509, 11.866], [7.752, 3.458, 7.928], [3.565, 8.413, 12.848], [6.907, 2.555, 8.962], [6.07, 4.292, 11.07], [6.373, 1.994, 12.897], [7.122, 0.737, 6.835], [2.515, 6.272, 5.733], [0.587, 4.054, 7.356], [2.636, 9.675, 12.454], [5.559, 3.237, 12.221], [3.298, 5.464, 9.76], [2.121, 0.061, 5.432], [1.067, 1.28, 5.768], [8.589, 7.561, 11.986], [4.037, 5.784, 5.256], [10.129, 0.573, 5.433], [1.398, 8.254, 9.629], [3.575, 5.255, 8.185], [0.416, 9.106, 6.857], [7.705, 4.371, 11.244], [7.108, 8.424, 6.436], [9.134, 5.349, 15.974], [5.492, 5.781, 6.07], [1.964, 9.177, 6.307], [6.656, 9.369, 10.251], [5.122, 8.695, 12.478], [1.657, 3.068, 8.073], [7.347, 8.009, 7.996], [1.184, 2.98, 11.224], [7.906, 7.143, 10.558], [6.373, 9.893, 6.277], [3.23, 7.047, 12.014], [1.85, 4.184, 12.106], [0.08, 8.838, 10.387], [0.985, 2.749, 5.058], [1.237, 5.369, 5.185], [7.962, 2.058, 10.113], [6.233, 7.219, 5.804], [6.572, 4.59, 5.744], [0.334, 4.105, 5.756], [7.731, 8.838, 12.548], [7.876, 3.435, 22.46], [2.438, 8.107, 28.121], [0.675, 3.174, 29.936], [4.187, 6.994, 28.408], [5.932, 5.587, 27.922], [0.675, 1.464, 26.296], [4.232, 1.487, 26.274], [7.691, 0.367, 29.873], [5.927, 0.075, 25.795], [4.183, 3.178, 29.934], [0.681, 0.365, 29.879], [4.18, 1.743, 28.41], [7.568, 0.19, 20.903], [0.687, 6.991, 28.414], [9.399, 5.307, 25.807], [7.678, 3.177, 29.932], [7.71, 4.156, 26.056], [6.377, 2.759, 19.255], [0.76, 9.479, 26.042], [3.985, 2.89, 22.401], [9.429, 4.326, 29.509], [0.711, 4.176, 26.027], [5.929, 5.322, 25.79], [2.425, 0.33, 27.924], [9.44, 10.48, 25.796], [9.341, 8.636, 20.26], [7.66, 2.686, 24.598], [2.429, 4.326, 29.509], [2.493, 0.104, 25.826], [5.93, 2.858, 28.114], [0.86, 8.094, 24.534], [4.179, 5.618, 29.876], [0.677, 1.74, 28.407], [4.193, 8.426, 29.936], [7.545, 8.019, 24.488], [0.525, 6.725, 26.109], [5.932, 4.328, 29.503], [7.686, 8.426, 29.934], [5.937, 8.11, 28.113], [4.213, 7.99, 24.591], [8.848, 6.23, 23.894], [9.43, 5.586, 27.929], [2.429, 5.32, 25.766], [2.51, 9.251, 24.256], [9.44, 9.579, 29.505], [9.44, 8.108, 28.121], [4.131, 4.19, 26.004], [5.954, 1.45, 24.302], [7.656, 9.454, 26.003], [0.691, 8.423, 29.942], [9.437, 1.388, 24.351], [4.254, 2.719, 24.587], [0.675, 2.653, 24.634], [7.682, 1.742, 28.403], [5.94, 9.576, 29.504], [7.752, 6.72, 26.217], [4.19, 9.438, 26.1], [5.934, 0.334, 27.922], [7.678, 5.619, 29.881], [7.686, 6.994, 28.409], [4.183, 0.367, 29.878], [2.428, 2.854, 28.124], [9.435, 0.333, 27.918], [2.423, 5.582, 27.926], [7.593, 8.315, 22.443], [5.956, 3.913, 24.313], [4.183, 6.711, 26.28], [9.494, 3.916, 24.251], [0.681, 5.615, 29.886], [2.438, 9.576, 29.51], [7.674, 1.464, 26.27], [9.429, 2.861, 28.116], [5.884, 6.684, 24.332], [1.119, 10.194, 14.988], [8.879, 7.488, 17.814], [7.665, 5.884, 21.49], [3.924, 7.981, 22.39], [2.598, 10.329, 21.559], [8.684, 4.984, 22.464], [5.425, 0.622, 15.639], [1.69, 8.676, 15.411], [2.402, 5.192, 21.726], [7.925, 0.25, 18.229], [8.609, 6.394, 13.132], [0.404, 7.598, 15.172], [7.914, 1.898, 18.549], [8.235, 2.677, 17.088], [3.83, 0.177, 15.354], [2.46, 6.714, 24.367], [6.392, 9.765, 15.45], [2.465, 8.102, 20.038], [8.887, 4.992, 18.945], [0.949, 2.734, 22.463], [9.154, 2.252, 19.614], [7.787, 9.001, 20.823], [6.858, 4.643, 14.475], [7.923, 5.893, 14.764], [2.424, 3.543, 21.967], [10.112, 4.904, 21.601], [5.589, 1.234, 17.198], [7.09, 7.184, 15.384], [2.981, 1.125, 17.989], [5.866, 9.196, 24.271], [0.538, 3.451, 14.559], [9.473, 8.863, 24.396], [9.56, 5.963, 17.747], [2.365, 2.895, 20.24], [2.086, 8.674, 17.035], [3.99, 3.795, 17.992], [3.196, 8.155, 14.403], [0.824, 2.802, 17.784], [0.989, 8.1, 22.394], [2.321, 5.535, 14.632], [0.717, 6.055, 17.975], [5.035, 5.133, 20.119], [2.495, 8.644, 21.619], [3.238, 2.974, 14.4], [2.464, 1.507, 24.41], [5.425, 4.253, 18.747], [0.761, 0.594, 19.42], [5.969, 1.926, 14.46], [6.319, 5.199, 17.664], [6.646, 8.327, 19.775], [1.723, 1.837, 18.839], [2.003, 4.027, 13.972], [2.425, 3.961, 24.082]]}, "structure_after_r2SCAN": {"cell_angstrom": [10.5, 10.5, 35.0], "elements": "Si O Si O O O O O O Si O O Si O O O Si O O O Si O O O Si O O O O O Si O Si Si Si Si Si Si O O O O O Si Si O O O Si O O Si O Si Si O O Si O Si O O O O Si O O O O O Si O O O O Hf O O O O Hf O O Hf O Hf Hf O O O O O Hf O Hf O Hf O Hf Hf Hf O Hf O Hf O Hf O Hf O O Hf O O Hf O Hf O O O O O O Hf Hf Hf Hf O O O O Hf O O O O O O O O O Hf O O O O O O O O Tc Tc Tc O O O O Tc O O O O O O O O Tc O Tc Tc O O O O O O O Tc O O O O O O O O O Tc O O Tc O O O O Tc Tc O", "tags": "110101100111101110000000111110101111000111001001001010011001101110010001122221121222121211112112111212122211222112112211121112211222222211112212111111111111111111111111111111111111111111111111111111", "positions_angstrom": [[8.55, 2.934, 11.379], [8.008, 2.264, 12.752], [9.562, 9.841, 6.346], [10.104, 7.78, 11.647], [8.583, 8.67, 5.738], [10.134, 3.032, 11.5], [1.982, 1.624, 11.771], [3.155, 3.699, 7.901], [9.185, 4.072, 5.641], [4.082, 6.575, 10.658], [2.962, 10.289, 10.023], [0.533, 10.156, 11.049], [7.796, 8.432, 9.48], [2.905, 9.26, 7.633], [4.098, 7.884, 9.644], [5.804, 3.458, 9.716], [2.868, 8.881, 9.202], [1.441, 1.63, 7.336], [7.373, 2.01, 5.82], [2.531, 6.176, 7.351], [7.741, 3.559, 6.272], [5.068, 5.57, 7.63], [2.299, 7.861, 5.41], [6.284, 1.317, 8.092], [2.066, 0.08, 11.355], [1.386, 3.005, 9.645], [9.347, 8.933, 9.423], [5.441, 5.765, 11.094], [6.083, 0.662, 12.127], [8.574, 0.166, 7.362], [6.488, 9.658, 11.727], [7.752, 3.458, 7.928], [3.762, 8.452, 12.788], [6.93, 2.54, 8.977], [6.112, 4.29, 11.098], [6.415, 2.031, 12.933], [7.122, 0.737, 6.835], [2.515, 6.272, 5.733], [0.587, 4.054, 7.356], [2.703, 9.652, 12.51], [5.604, 3.306, 12.314], [3.314, 5.472, 9.761], [2.121, 0.061, 5.432], [1.067, 1.28, 5.768], [8.528, 7.621, 12.014], [4.037, 5.784, 5.256], [10.129, 0.573, 5.433], [1.443, 8.178, 9.646], [3.575, 5.255, 8.185], [0.416, 9.106, 6.857], [7.748, 4.363, 11.237], [7.108, 8.424, 6.436], [9.245, 6.342, 15.74], [5.492, 5.781, 6.07], [1.964, 9.177, 6.307], [6.775, 9.542, 10.12], [5.239, 8.763, 12.211], [1.657, 3.068, 8.073], [7.347, 8.009, 7.996], [1.222, 2.95, 11.231], [7.81, 7.222, 10.59], [6.373, 9.893, 6.277], [3.338, 7.082, 12.006], [1.916, 4.141, 12.114], [0.113, 8.727, 10.414], [0.985, 2.749, 5.058], [1.237, 5.369, 5.185], [8.015, 2.055, 10.102], [6.233, 7.219, 5.804], [6.572, 4.59, 5.744], [0.334, 4.105, 5.756], [7.824, 9.039, 12.443], [8.194, 4.347, 22.08], [2.712, 9.04, 27.754], [0.949, 4.107, 29.569], [4.461, 7.926, 28.041], [6.206, 6.52, 27.555], [0.942, 2.405, 25.914], [4.503, 2.424, 25.892], [7.965, 1.3, 29.506], [6.197, 1.018, 25.432], [4.457, 4.111, 29.567], [0.955, 1.298, 29.512], [4.455, 2.676, 28.042], [7.903, 1.494, 20.021], [0.961, 7.924, 28.047], [9.666, 6.289, 25.443], [7.953, 4.109, 29.565], [7.998, 5.11, 25.683], [7.255, 3.641, 18.966], [1.026, 10.42, 25.689], [4.312, 3.826, 22.046], [9.703, 5.259, 29.142], [0.986, 5.12, 25.622], [6.209, 6.28, 25.418], [2.699, 1.263, 27.557], [9.717, 11.444, 25.43], [9.817, 9.879, 20.101], [7.923, 3.643, 24.235], [2.703, 5.258, 29.142], [2.76, 1.046, 25.456], [6.205, 3.791, 27.747], [1.118, 9.035, 24.196], [4.453, 6.55, 29.508], [0.951, 2.673, 28.04], [4.467, 9.359, 29.569], [7.836, 9.001, 24.108], [0.806, 7.674, 25.766], [6.206, 5.26, 29.136], [7.96, 9.359, 29.567], [6.211, 9.043, 27.746], [4.488, 8.931, 24.245], [9.189, 7.261, 23.559], [9.704, 6.519, 27.562], [2.702, 6.263, 25.408], [2.774, 10.188, 23.894], [9.714, 10.512, 29.138], [9.714, 9.041, 27.754], [4.39, 5.131, 25.612], [6.232, 2.401, 23.939], [7.936, 10.388, 25.627], [0.966, 9.356, 29.574], [9.708, 2.372, 23.984], [4.541, 3.664, 24.216], [0.937, 3.597, 24.257], [7.956, 2.675, 28.036], [6.214, 10.508, 29.137], [8.023, 7.689, 25.843], [4.459, 10.377, 25.742], [6.208, 1.266, 27.555], [7.952, 6.552, 29.514], [7.961, 7.926, 28.042], [4.458, 1.3, 29.511], [2.702, 3.787, 27.757], [9.709, 1.266, 27.551], [2.697, 6.515, 27.559], [7.83, 9.785, 21.987], [6.235, 4.876, 23.945], [4.466, 7.641, 25.907], [9.751, 4.928, 23.847], [0.955, 6.548, 29.519], [2.712, 10.509, 29.143], [7.952, 2.397, 25.894], [9.703, 3.794, 27.749], [6.189, 7.651, 23.965], [2.097, 10.562, 15.371], [10.055, 8.512, 17.559], [7.804, 6.898, 21.364], [4.216, 8.855, 22.054], [2.892, 11.155, 21.111], [8.936, 5.937, 22.146], [6.283, 0.67, 15.926], [2.39, 8.899, 15.527], [2.67, 5.92, 21.077], [9.414, 1.028, 17.799], [8.338, 6.561, 13.218], [0.957, 8.063, 15.149], [8.947, 2.493, 18.491], [8.96, 3.567, 17.153], [4.866, -0.232, 16.069], [2.728, 7.652, 24.018], [7.536, 10.118, 15.6], [2.75, 8.839, 19.729], [9.154, 6.189, 18.626], [1.134, 3.724, 22.088], [10.199, 3.06, 19.468], [8.205, 10.253, 20.354], [6.95, 4.689, 14.492], [7.605, 6.164, 14.906], [2.698, 4.339, 21.604], [10.295, 5.97, 21.179], [6.647, 1.512, 17.343], [6.48, 7.412, 14.974], [3.969, 1.494, 18.185], [6.134, 10.146, 23.908], [0.541, 3.892, 14.618], [9.755, 9.863, 23.996], [10.082, 6.843, 17.377], [2.674, 3.408, 19.978], [2.818, 8.549, 17.11], [4.907, 4.094, 17.499], [3.74, 8.268, 14.39], [1.927, 3.073, 17.238], [1.283, 8.966, 22.051], [2.688, 5.581, 14.507], [1.16, 6.219, 17.513], [5.742, 5.898, 19.31], [2.784, 9.473, 21.267], [3.069, 2.858, 14.462], [2.722, 2.466, 24.036], [6.25, 4.832, 18.158], [1.394, 0.929, 18.809], [6.082, 1.836, 14.51], [7.08, 5.674, 16.834], [7.275, 9.317, 19.292], [2.474, 2.184, 18.566], [2.076, 4.12, 13.986], [2.7, 4.905, 23.624]]}, "run_times": ["melt and quench of 2 cells with the learned potential PET-MAD, 64 runs (198 atoms): 2,517 to 8,341 s each on 4 vCPUs (AMD EPYC, Intel Xeon).", "r²SCAN relaxation, 91 runs (198 atoms): 390 to 1,770 s each on 16 vCPUs (AMD EPYC, Intel Xeon).", "HSE06 single point (198 atoms): 1,706 s on 16 vCPUs (AMD EPYC).", "r²SCAN relaxation, 2 runs (198 atoms): 1,779 to 1,845 s each on 16 vCPUs (AMD EPYC, Intel Xeon)."]}